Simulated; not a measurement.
{"formula": "TiTaMn2", "space_group": "Fm-3m", "property": "magnetic moments under pressure", "method": {"name": "r²SCAN, from cells of slightly less and more volume with the shape and atoms relaxed, at 0 K", "program": "dft", "known_error": "In our tests of r²SCAN on three strongly magnetic metals, the net moment's fall with pressure was within 12% of the measured one in two of them, but three times too small in YFe₂, and in 29 crystals whose d ln m/d ln V was 1 or more, another meta-GGA found no magnetic order in half, and typically differed by a factor of two in the rest."}, "notes": ["The values leave out spin–orbit coupling.", "The remaining notes are on the crystal's structure and ground state.", "r²SCAN can give a metal moments that are too large, or that the real one lacks, and can choose the wrong order."], "structure": {"cell": {"a": 6.019}, "sites": [["Ti", "4a", 0, 0, 0], ["Ta", "4b", 0.5, 0.5, 0.5], ["Mn", "8c", 0.25, 0.25, 0.25]], "relaxed_in": "r²SCAN", "starting_structure": "a calculated one from the Open Quantum Materials Database"}, "values": {"log_moment_slope_with_log_volume": 5.82, "hydrostatic_bulk_modulus_GPa": 204}, "ground_state": {"method": "r²SCAN", "program": "dft", "energy_above_hull_meV_per_atom": 4, "magnetic_order": "ferrimagnetic"}, "notes_on_the_results": {"notes": ["With 2% less and more volume (steps of 0.02 in ln V), and the shape and atoms relaxed, in the same magnetic order, the pressure changes by +4.31 and −3.87 GPa, which is a bulk modulus of 204 GPa.", "The integral of the spin density's size, which is 0.58 μB per atom, changes by −10.44% when squeezed and by +12.83% when stretched, so d ln m/d ln V is 5.82. The net moment changes by −0.023 and +0.031 μB per formula unit."]}, "run_times": {"this_property": ["r²SCAN relaxation in a fixed cell, 3 runs (4 atoms, 16×16×16 k-mesh, spin-polarised, 1 step): 7 to 8 s each on 16 vCPUs (AMD EPYC), summing to 22 s."]}}